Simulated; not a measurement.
{"formula": "YMgNi4", "space_group": "F-43m", "property": "Bader charges", "method": {"name": "r²SCAN, with Bader's analysis of the density", "program": "our DFT code", "known_error": "In our tests on over 100 crystals, our DFT code's and VASP's mean charges of an element differed by 0.01 e in the median, and by about 0.3 e at most, in perchlorates, where our DFT code's match a calculation with all the electrons."}, "notes": ["A Bader charge is not an oxidation state: in a salt it's usually smaller, and in an alloy it also counts how the atoms share the space.", "Our own script averages the atoms' charges, and gives any maximum of the density on a bond between two like atoms of a non-metal or metalloid to those atoms.", "Electrons between the atoms, as in an electride, count as an atom's unless the density has a maximum there."], "caution": "The crystal's structure or ground state is in some doubt; see the notes after the results.", "values": {"mean_charges_e": {"Y": 1.52, "Mg": 1.53, "Ni": -0.76}, "mean_basin_volumes_Å3": {"Y": 14.3, "Mg": 6.0, "Ni": 15.9}}, "structure": {"cell": {"a": 6.943}, "sites": [["Y", "4a", 0, 0, 0], ["Mg", "4c", 0.25, 0.25, 0.25], ["Ni", "16e", 0.6236, 0.6236, 0.6236]], "relaxed_in": "r²SCAN", "starting_structure": "a calculated one from the Materials Project"}, "ground_state": {"method": "r²SCAN", "program": "our DFT code", "energy_above_hull_meV_per_atom": 0, "magnetic_order": "ferromagnetic", "kind_of_order_is_decided_in_this_method": false}, "notes_on_the_results": {"notes": ["The remaining notes are on the crystal's structure and ground state.", "The magnetic order is undecided, since the lowest states are too close to rank with confidence. DFT often gives a metal weak moments that the real one lacks, so this one's may not be real."]}, "run_times": {"this_property": ["Our DFT code, r²SCAN single point with Bader charges (6 atoms, 1,024 k-points, spin-polarised): 33 s on 4 vCPUs (AMD EPYC)."]}}